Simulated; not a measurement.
{"formula": "K2SO4", "space_group": "Pnma", "property": "the elastic constants, and the bulk, shear and Young's moduli", "method": {"name": "small strains, starting from the crystal as relaxed in revPBE+D3", "program": "our DFT code", "run_in": "revPBE+D3", "as_run": ["Our DFT code strained the relaxed crystal, in revPBE+D3."], "in_general": "The cell is strained slightly along each independent direction, its atoms are relaxed, and the elastic constants are read from the stresses, in the ground state's own method and magnetic order. The moduli are Hill's means for a dense polycrystal at 0 K. They say how a perfect crystal gives at first, and nothing of when it yields or breaks. Our DFT code, VASP or ABINIT gives the forces and stresses, and our own scripts fit the constants to them. Outside our DFT code they also relax the atoms, and they correct VASP's stress for its cutoff."}, "notes": ["Our DFT code strained the relaxed crystal, in revPBE+D3."], "structure": {"cell": {"a": 7.549, "b": 5.812, "c": 10.173}, "sites": [["K", "4c", 0.0109, 0.25, 0.2013], ["K", "4c", 0.3278, 0.25, 0.911], ["S", "4c", 0.2672, 0.25, 0.5802], ["O", "4c", 0.2008, 0.25, 0.4406], ["O", "4c", 0.465, 0.25, 0.5831], ["O", "8d", 0.198, 0.039, 0.6485]], "relaxed_in": "revPBE+D3", "starting_structure": "a measured one from the Crystallography Open Database"}, "values": {"bulk_modulus_in_GPa": 29, "shear_modulus_in_GPa": 17, "Young's_modulus_in_GPa": 42}, "notes_on_the_results": {"notes": ["Elastic constants in GPa (atoms relaxed under strains of about 1%, x along a and y in the plane of a and b): C₁₁ = 54.5, C₁₂ = 19.0, C₁₃ = 17.7, C₂₂ = 50.2, C₂₃ = 17.0, C₃₃ = 53.1, C₄₄ = 12.5, C₅₅ = 18.4, C₆₆ = 17.9.", "A polycrystal, by Hill's mean: bulk modulus 29.5 GPa, shear modulus 16.5 GPa, Young's modulus 41.8 GPa, Poisson's ratio 0.26."]}, "run_times": {"this_calculation": ["Our DFT code, revPBE+D3 relaxation in a fixed cell for the elastic constants, 7 runs (28 atoms, 54 k-points): from 4 s (1 step) to 28 s (7 steps) on 16 vCPUs (AMD EPYC), summing to 2.5 min."]}}